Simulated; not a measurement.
{"material": "amorphous Fe₆₅B₃₅", "nominal_atomic_percent": {"B": 35.0, "Fe": 65.0}, "how_its_cells_were_made": "The learned potential PET-OMat-S 1.0 cooled 4 melts of about 99 atoms (starting temperature 2400 to 2500 K) at 65 to 70 K/ps, with its pressure corrected to DFT's, to 45% of their starting temperature, and then to 300 K in a few ps. VASP, in r²SCAN at one k-point, with collinear spin from a ferromagnetic start, then relaxed each glass's atoms and volume at 0 K. So fast a quench leaves more disorder than a real glass has, and the composition may really crystallise or unmix.", "cell": "Number 3 of 4. One cell's values scatter about the glass's.", "atoms_in_the_cell": {"B": 36, "Fe": 66}, "structure": {"method": "A learned potential's quench, relaxed in r²SCAN by VASP.", "cubic_cell_side_angstrom": 9.894, "positions_angstrom": {"B": [[0.2, 5.69, 8.21], [1.93, 8.53, 1.91], [1.1, 9.2, 7.91], [5.28, 6.25, 8.42], [1.04, 6.63, 9.38], [0.26, 5.63, 2.48], [4.49, 4.72, 3.76], [2.86, 4.37, 7.63], [2.07, 3.28, 4.88], [7.84, 3.78, 4.21], [5.76, 8.86, 5.79], [8.6, 8.18, 7.11], [0.1, 2.31, 2.38], [5.06, 3.39, 0.62], [2.89, 7.65, 3.11], [2.27, 1.52, 5.05], [8.45, 8.98, 1.07], [8.86, 4.13, 5.85], [4.62, 0.44, 3.31], [5.57, 7.6, 1.68], [8.25, 0.77, 1.14], [7.04, 8.82, 4.43], [8.37, 0.14, 4.41], [0.15, 9.29, 3.92], [7.66, 3.68, 9.54], [0.22, 2.06, 8.53], [7.96, 9.41, 8.24], [2.48, 0.3, 1.48], [5.82, 1.76, 2.95], [6.38, 5.8, 7.03], [8.51, 6.15, 2.08], [6.43, 2.71, 4.34], [7.26, 5.1, 1.06], [4.91, 6.26, 4.59], [4.03, 1.23, 7.71], [0.66, 6.64, 5.3]], "Fe": [[6.57, 9.65, 2.35], [6.67, 9.61, 9.87], [1.38, 4.0, 9.02], [4.87, 4.45, 7.7], [1.21, 4.92, 6.33], [4.25, 6.3, 2.56], [1.9, 8.58, 9.7], [8.9, 5.74, 4.3], [1.45, 9.38, 5.75], [6.61, 6.1, 3.01], [8.33, 8.06, 3.03], [3.85, 0.35, 9.59], [4.88, 8.26, 4.01], [6.85, 7.03, 5.34], [5.65, 2.15, 8.9], [3.07, 2.67, 6.62], [3.64, 4.84, 5.68], [3.94, 0.25, 5.65], [2.95, 6.3, 8.21], [7.24, 5.58, 8.92], [7.88, 1.64, 8.33], [4.71, 7.87, 9.55], [3.52, 3.02, 9.17], [2.54, 9.74, 3.63], [0.93, 7.48, 3.47], [3.51, 4.05, 1.84], [0.08, 7.59, 1.24], [6.19, 4.62, 5.21], [9.16, 8.15, 5.27], [7.08, 3.8, 7.31], [5.92, 3.84, 2.51], [0.34, 0.17, 1.97], [7.31, 7.28, 0.79], [3.16, 8.83, 7.6], [0.11, 3.63, 4.1], [4.71, 7.23, 6.62], [8.05, 1.85, 3.06], [2.75, 7.29, 5.3], [1.68, 1.81, 0.43], [9.06, 7.68, 8.98], [0.6, 2.53, 6.42], [2.13, 6.3, 1.3], [5.27, 5.58, 0.55], [9.56, 0.45, 7.01], [8.57, 6.04, 6.77], [7.49, 9.69, 6.31], [1.95, 1.08, 8.01], [4.03, 8.9, 1.78], [9.37, 5.31, 0.3], [5.57, 9.78, 7.69], [0.91, 7.36, 7.24], [4.19, 2.64, 4.2], [6.78, 2.17, 1.0], [2.09, 2.22, 2.93], [2.01, 5.22, 3.79], [6.74, 7.72, 7.92], [0.28, 1.29, 4.29], [1.13, 3.99, 1.61], [9.2, 3.86, 8.02], [5.49, 2.26, 6.4], [6.17, 0.72, 4.64], [9.2, 2.52, 0.45], [9.67, 0.14, 9.47], [4.26, 1.66, 1.59], [8.07, 2.18, 5.67], [8.53, 4.07, 2.25]]}}, "density": {"method": "The volume that VASP's r²SCAN gave after the learned potential's quench.", "known_error": "Against 31 measured amorphous metals it was 3% high on average, and its root-mean-square error in a change was 9%.", "g_per_cm3": 6.99}}